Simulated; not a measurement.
{"formula": "ScAg8Zn4", "space_group": "I4/mmm", "property": "relaxed structure and formation energy", "method": {"name": "r²SCAN", "program": "dft", "known_error": "On alloys and other crystals with few anions or none in our tests, it missed measured formation enthalpies by 0.05 eV per atom and volumes by 1.5% on average. Its competing phases and elements may have used any of our builds. Put on one zero, their energies agreed within 0.13 meV per atom in nine of ten, but about one magnetic run in fifty ended in another state."}, "notes": ["A learned potential took the relaxation's first steps, and DFT finished it. No distortion of lower symmetry was looked for, except any that an order of spins or orbitals brings, so the crystal may be unstable against one.", "The hull is built from a list of measured and predicted phases of these elements, in the same method. Most of those were relaxed by a learned potential and then loosely by DFT, which in a few left the potential's cell as it was.", "In our tests the cohesive energies of 22 transition metals missed by 0.4 eV per atom on average, and a compound carries its elements' errors in proportion.", "The states at the Fermi level are averaged over about 0.1 eV.", "A label such as Ag1 counts that element's sites, in the structure's order.", "The formation energy is relative to hcp Sc (ferromagnetic in r²SCAN, unlike the real metal; the moments lower that metal by about 40 meV per Sc atom), fcc Ag and hcp Zn.", "Our list of phases has no other structure of this formula, so none was compared."], "structure": {"cell": {"a": 9.241, "c": 5.129}, "sites": [["Sc", "2a", 0, 0, 0], ["Ag", "8i", 0.3464, 0, 0], ["Ag", "8j", 0.2874, 0.5, 0], ["Zn", "8f", 0.25, 0.25, 0.25]], "relaxed_in": "r²SCAN", "before_relaxation": {"source": "a calculated one from the Alexandria database", "space_group": "I4/mmm", "cell": {"a": 9.29, "c": 5.266}, "sites": [["Sc", "2a", 0, 0, 0], ["Ag", "8i", 0.3437, 0, 0], ["Ag", "8j", 0.2867, 0.5, 0], ["Zn", "8f", 0.25, 0.25, 0.25]]}}, "values": {"formation_energy_eV_per_atom": -0.086, "energy_above_hull_meV_per_atom": 34, "cohesive_energy_eV_per_atom": 2.61, "band_gap_eV": 0.0, "states_at_fermi_level_per_eV_per_atom": 0.4, "unenhanced_sommerfeld_coefficient_mJ_per_K2_per_mol_of_atoms": 0.95, "density_g_per_cm3": 8.87, "volume_Å3_per_atom": 16.85, "magnetic_order": "none", "dimensions_of_bonding": 3, "is_polar": false, "nearest_neighbours_Å": {"Zn–Zn": 2.56, "Ag–Zn": 2.66, "Sc–Ag": 3.2}, "neighbours": {"Sc": "12 Ag (4 at 3.20 and 8 at 3.23 Å) and 8 Zn at 3.51 Å", "Ag1": "4 Zn at 2.79 Å, 9 Ag at 2.84 to 3.26 Å and 1 Sc at 3.20 Å", "Ag2": "4 Zn at 2.66 Å, 6 Ag (2 at 2.78, 2 at 2.85 and 2 at 3.01 Å) and 2 Sc at 3.23 Å [distorted icosahedron]", "Zn": "2 Zn at 2.56 Å, 8 Ag (4 at 2.66 and 4 at 2.79 Å) and 2 Sc at 3.51 Å [icosahedron]"}, "lowest_mixture_of_other_formulas": [{"formula": "Ag", "share_of_atoms": 0.615}, {"formula": "ScZn3", "space_group": "Pnma", "share_of_atoms": 0.192, "formation_energy_eV_per_atom": -0.359, "structure_is_by_analogy": true}, {"formula": "Sc3Zn17", "space_group": "Im-3", "share_of_atoms": 0.192, "formation_energy_eV_per_atom": -0.263, "structure_is_from": "the Materials Project"}], "energy_above_that_mixture_meV_per_atom": 34}, "notes_on_the_results": {"notes": ["No lower state came from starting with parallel or opposed spins."]}, "run_times": {"relaxation_and_ground_state": ["The learned potential PET-MAD, first guess at the structure, which DFT may not use (13 atoms): 12 s on 4 vCPUs (AMD EPYC).", "r²SCAN single point, 7 runs (13 atoms): from 11 s (192 k-points, light settings) to 22 s (384 k-points) on 4 vCPUs (AMD EPYC), summing to 1.9 min.", "r²SCAN single point, 3 runs (26 atoms, spin-polarised, light settings): from 28 s (96 k-points) to 32 s (80 k-points) on 16 vCPUs, summing to 88 s.", "r²SCAN relaxation, 2 runs (13 atoms, 4 steps): 8 s (160 k-points) and 12 s (384 k-points) on 16 vCPUs (AMD EPYC).", "r²SCAN single point with band energies (13 atoms, 256 k-points, bands at 129 k-points): 12 s on 16 vCPUs (Intel Xeon).", "Together these used 41 vCPU-minutes."]}}